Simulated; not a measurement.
{"formula": "Mg2Rh3In3", "space_group": "Immm", "property": "Bader charges", "method": {"name": "r²SCAN, with Bader's analysis of the density", "program": "our DFT code", "known_error": "In our tests on over 100 crystals, our DFT code's and VASP's mean charges of an element differed by 0.01 e in the median, and by about 0.3 e at most, in perchlorates, where our DFT code's match a calculation with all the electrons."}, "notes": ["Sites are numbered by element in the order of the structure's list, and are given only where an element's atoms differ by 0.05 e or more.", "A Bader charge is not an oxidation state: in a salt it's usually smaller, and in an alloy it also counts how the atoms share the space.", "Our own script averages the atoms' charges, and gives any maximum of the density on a bond between two like atoms of a non-metal or metalloid to those atoms.", "Electrons between the atoms, as in an electride, count as an atom's unless the density has a maximum there."], "values": {"mean_charges_e": {"Mg": 1.51, "Rh": -1.3, "In": 0.29}, "charges_of_unlike_sites_e": {"Rh1": -0.71, "Rh2": -1.6, "In1": 0.66, "In2": 0.11}, "mean_basin_volumes_Å3": {"Mg": 6.2, "Rh": 23.1, "In": 18.2}}, "structure": {"cell": {"a": 3.451, "b": 4.421, "c": 17.868}, "sites": [["Mg", "4i", 0, 0, 0.2592], ["Rh", "2a", 0, 0, 0], ["Rh", "4j", 0.5, 0, 0.3742], ["In", "2c", 0.5, 0.5, 0], ["In", "4j", 0.5, 0, 0.121]], "relaxed_in": "r²SCAN", "starting_structure": "a calculated one from the Alexandria database"}, "ground_state": {"method": "r²SCAN", "program": "our DFT code", "energy_above_hull_meV_per_atom": 98, "magnetic_order": "none"}, "run_times": {"this_property": ["Our DFT code, r²SCAN single point with Bader charges (8 atoms, 640 k-points): 32 s on 4 vCPUs (Intel Xeon)."]}}